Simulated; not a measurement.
{"fragment": "Al(N(CH3)2)2F", "formula": "AlC4H12N2F", "face": "Ni₂Al₃(10-11)", "about": "Part of a network of reactions for the thermal atomic layer deposition of Ni2Al3 on itself. The slab was cut from the crystal at rev-vdW-DF2's lattice (a = 4.023, c = 4.895 Å), and is 8.5 Å thick, with its lowest 56% of atoms held and Al outermost. In rev-vdW-DF2 it had the lowest surface energy of 27 endings of 9 low-index faces that aren't polar, each in its smallest cell, at chemical potentials midway between those of the film's equilibria with its two neighbouring solids. In rev-vdW-DF2's tests of this slab with Cl, CO and an adatom, a finer k-mesh than the energies' moved an energy of adsorption by up to 0.01 eV (0.9%), a wider cell (where the site was the same) by 0.01 eV (0.9%), and more held layers by 0.04 eV (2.9%), where the percentages are of those energies' mean size.", "method": "Plane-wave PAW DFT. rev-vdW-DF2 made the structures and vibrations, from starts that learned potentials proposed, and r²SCAN+rVV10, optB88-vdW and RPBE are single points on those structures. optB88-vdW is close kin to rev-vdW-DF2, so their agreement shows little, and RPBE has no dispersion, so it binds large fragments too weakly. A star marks what is adsorbed. Each fragment is alone in its cell on a clean face, where a film that grows is crowded and rough. Energies are electronic, with no zero-point energy unless they say so. The slab is Al60Ni30, with its lowest 50 atoms held, in a cell of 1.21 nm² by 25 Å, with a dipole correction. Its k-mesh is 2×2 shifted for structures and 3×3 for energies, which are extrapolated from a Gaussian smearing of 0.2 eV. Each energy had a search for lower electronic states. rev-vdW-DF2's also tested for a magnet, and the other methods have spin only where it found one. Free molecules and solids were relaxed in rev-vdW-DF2 too, in cells and meshes of their own, and each method has one cutoff for them and the slab. Atoms count as bonded within 1.22 times the sum of their covalent radii plus 0.1 Å, and hollows of different stacking aren't told apart. Wavenumbers are with the slab held still, so by the reduced mass the stretch of a bond to one of its atoms is too low, by up to about half where that atom is much the lighter.", "search": "The learned potential PET-MAD relaxed 112 starts, which were made by docking it at random sites. It then tried 96 changes to the lowest. Another learned potential relaxed 144 more starts. DFT relaxed 5 of the proposed structures.", "known_errors": ["Against 9 binding energies of H, O and small molecules on Ru, Rh and Ir, derived from measurements, the mean absolute error was 0.33 eV (29% of the mean size) in rev-vdW-DF2, 0.49 (43%) in r²SCAN+rVV10, 0.33 (29%) in optB88-vdW and 0.29 (25%) in RPBE. In rev-vdW-DF2, all of them were too strong. RPBE's error is mostly that of NH₃ and two alkanes, which it binds too weakly or not at all. In rev-vdW-DF2, 7 differences between them of over 0.2 eV (0.61 on average) were 25% off, and 100% had the right sign. So rev-vdW-DF2 missed our pass mark (0.2 eV and 25%, with differences under 50% off and 85% right in sign). Trends between faces are barely tested. No measured case had a halogen, a precursor or a large ligand, or was on Mo or a compound.", "In all 26 whole reactions that were checked against tabulated enthalpies (of metal halides, carbonyls and RuO₄), all four methods put the way from the gaseous precursor to the film too far uphill, by a mean 1.6 to 1.9 eV a molecule (47% to 57% of the mean size). Their spread doesn't show this error, and how it's shared among the steps is unknown.", "A random 75 early fragments were searched again, about three times as hard and from another seed. In rev-vdW-DF2 that found a state over 0.1 eV lower (3% of a mean formation energy) in 6 of them, by at most 0.8 eV. The larger ones among them had had about 50 to 65 starts on PET-MAD, where later ones have 112."], "first_starts_that_became_something_else_on_PET-MAD": {"Al(N(CH3)2)F* + N(CH3)2*": 1}, "adsorption_energy_eV": {"reaction": "Al(N(CH3)2)2F(g) → Al(N(CH3)2)2F*", "rev-vdW-DF2": -3.34, "r²SCAN+rVV10": -3.56, "optB88-vdW": -3.44, "RPBE": -1.93, "range": "1.63 eV, 53% of their mean size (0.22 eV without RPBE)", "signs": "agree"}, "formation_energy_eV": {"reaction": "Al(solid) + 4 CH4(g) + 2 NH3(g) + HF(g) → Al(N(CH3)2)2F* + 5.5 H2(g)", "rev-vdW-DF2": -1.37, "r²SCAN+rVV10": -1.12, "optB88-vdW": -1.81, "RPBE": 1.05, "range": "2.86 eV, 214% of their mean size (0.69 eV without RPBE)", "signs": "differ, but only by RPBE's"}, "desorption": {"about": "Whole, by detailed balance with an ideal gas, assuming that every collision sticks with no barrier, on 15 sites a nm². It may react sooner. The adsorbate's atoms vibrate harmonically on a rigid slab, with imaginary modes and those under 50 cm⁻¹ raised to that, which understates the entropy of what is loosely bound.", "°C": [200, 300, 400], "rev-vdW-DF2_zero_point_change_on_adsorbing_eV": 0.05, "free_energy_of_adsorption_at_10_Pa_eV": {"rev-vdW-DF2": [-1.75, -1.43, -1.11], "r²SCAN+rVV10": [-1.97, -1.65, -1.33], "optB88-vdW": [-1.85, -1.53, -1.21], "RPBE": [-0.34, -0.01, 0.3]}, "log10_rate_constant_per_s": {"rev-vdW-DF2": [-14.8, -8.8, -4.6], "r²SCAN+rVV10": [-17.2, -10.7, -6.2], "optB88-vdW": [-15.9, -9.7, -5.3], "RPBE": [0.3, 3.7, 6.0], "range": [17.5, 14.4, 12.2], "range_without_RPBE": [2.4, 1.9, 1.6]}}, "in_rev-vdW-DF2": {"bonded": "Al to 3 Al; N to 1 Al (×2)", "bonds_to_the_slab_Å": {"Al1–Al(s)": [2.54, 3.11, 3.11], "N6–Al(s)": [2.02], "N15–Al(s)": [2.02]}, "own_bonds_Å": {"Al1–N6": 1.99, "C2–N6": 1.48, "N6–C7": 1.49, "Al1–N15": 1.99, "C11–N15": 1.49, "N15–C16": 1.48, "Al1–F20": 1.7}, "bader_charge_e": "not given, as its basins were doubtful", "work_function_eV": {"clean": 3.87, "with_it": 3.75}, "largest_move_of_a_slab_atom_Å": 0.39, "wavenumbers_cm-1": "76 85 86 105 149 169 181 192 201 213 217 239 244 256 271 278 312 354 361 474 475 495 509 731 872 875 1005 1007 1074 1076 1079 1083 1139 1140 1195 1196 1377 1379 1404 1408 1412 1425 1429 1435 1435 1443 1447 1452 2887 2891 2894 2896 2951 2954 2955 2956 2980 2982 3001 3012", "poses_and_their_eV_above_it_on_the_structures_mesh": [["Al to 3 Al; N to 1 Al (×2)", 0.0], ["Al to 3 Al; N to 1 Al (×2)", 0.2], ["Al to 4 Al and 1 Ni; N to 1 Al (×2); F to 1 Al", 0.38], ["Al to 4 Al; N to 1 Al (×2)", 0.63], ["Al to 4 Al; N to 1 Al (×2); F to 1 Al", 0.65]], "structure_Å": "Al1 0.00 0.00 2.39; C2 -2.68 -1.04 3.04; H3 -2.49 -2.03 2.61; H4 -3.77 -0.88 3.03; H5 -2.33 -1.02 4.09; N6 -1.99 0.02 2.26; C7 -2.39 1.33 2.86; H8 -1.82 2.15 2.40; H9 -3.47 1.51 2.69; H10 -2.19 1.34 3.94; C11 2.30 -1.48 2.86; H12 2.75 -0.58 2.40; H13 2.97 -2.34 2.69; H14 2.22 -1.30 3.94; N15 0.96 -1.74 2.26; C16 0.36 -2.85 3.04; H17 -0.60 -3.15 2.61; H18 1.01 -3.74 3.04; H19 0.21 -2.54 4.09; F20 0.25 0.41 4.02; Al(s) 1.06 -2.01 0.26; Al(s) -2.27 -0.02 0.26; Al(s) 0.58 0.98 0.12"}, "run_times": ["a search for a fragment's poses with the learned potential PET-MAD (110 atoms): 841 s on 16 vCPUs (AMD EPYC).", "relaxations with a learned potential, and not DFT (110 atoms): 22 s on one shared H100.", "rev-vdW-DF2 relaxation of a slab, 6 runs (90 to 110 atoms): 31 to 232 s each on 16 vCPUs (AMD EPYC, Intel Xeon).", "rev-vdW-DF2 single point on a slab, with a search for lower electronic states, 3 runs (90 to 110 atoms): 43 to 650 s each on 16 vCPUs (Intel Xeon).", "r²SCAN+rVV10 single point on a slab, with a search for lower electronic states, 2 runs (90 to 110 atoms): 135 to 141 s each on 16 vCPUs (AMD EPYC).", "optB88-vdW single point on a slab, with a search for lower electronic states, 2 runs (90 to 110 atoms): 32 to 102 s each on 16 vCPUs (AMD EPYC, Intel Xeon).", "RPBE single point on a slab, with a search for lower electronic states, 2 runs (90 to 110 atoms): 42 to 69 s each on 16 vCPUs (AMD EPYC).", "rev-vdW-DF2 force constants of an adsorbate by finite differences in the DFT code, 4 runs (110 atoms): 434 to 1,316 s each on 16 vCPUs (AMD EPYC, Intel Xeon)."]}